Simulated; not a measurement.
{"formula": "CeMoO4Cl", "space_group": "Pc", "property": "the gap and the moments in a hybrid functional", "method": {"name": "a hybrid functional, starting from the crystal as relaxed in r²SCAN+U (U = 1 eV on Ce and 2.7 eV on Mo)", "program": "dft", "settings": {"hybrid": "r2SCANh"}, "run_in": "r²SCANh", "as_run": ["The DFT code calculated the crystal as relaxed in r²SCAN+U, with no atom moved and in its magnetic order, in r²SCANh, which has 10% exact exchange at every range, with the rest of exchange and correlation from r²SCAN."], "in_general": "Bands and any moments are made self-consistent in the hybrid from the ground state's magnetic order, with atoms held and without spin–orbit coupling. The less a crystal screens, the more exact exchange it needs. In our tests against 125 nonmagnetic solids' measured gaps, HSE06 was mostly nearer where PBE0 gave under 5 eV, which averaged 0.5 too wide. PBE0 was nearer above. Beyond 6.5 eV both fell short. The DFT code gives the levels and the moments, and our own scripts find the band edges among them."}, "notes": ["The DFT code calculated the crystal as relaxed in r²SCAN+U, with no atom moved and in its magnetic order, in r²SCANh, which has 10% exact exchange at every range, with the rest of exchange and correlation from r²SCAN."], "structure": {"cell": {"a": 9.585, "b": 5.846, "c": 7.906, "beta": 90.02}, "sites": [["Ce", "2a", 0, 0.053, 0], ["Ce", "2a", 0.419, 0.4463, 0.2489], ["Mo", "2a", 0.5666, 0.0019, 0.0325], ["Mo", "2a", 0.8526, 0.494, 0.7816], ["O", "2a", 0.4745, 0.2686, 0.5256], ["O", "2a", 0.4811, 0.2619, 0.9672], ["O", "2a", 0.5534, 0.0662, 0.2518], ["O", "2a", 0.6733, 0.5079, 0.2438], ["O", "2a", 0.7459, 0.016, 0.4973], ["O", "2a", 0.8649, 0.4318, 0.0013], ["O", "2a", 0.9391, 0.2311, 0.2757], ["O", "2a", 0.9441, 0.2388, 0.7177], ["Cl", "2a", 0.1876, 0.4852, 0.9961], ["Cl", "2a", 0.2316, 0.0113, 0.2487]], "relaxed_in": "r²SCAN+U (U = 1 eV on Ce and 2.7 eV on Mo)", "starting_structure": "a measured one from the Crystallography Open Database"}, "values": {"band_gap_by_r²SCANh_in_eV": 1.93}, "notes_on_the_results": {"notes": ["Band gap (r²SCANh): 1.93 eV, from the top of the valence bands at the zone-boundary point k = (0.5, 0, 0) in the majority spin to the bottom of the conduction bands at Γ in the other. The least direct gap within one spin is 1.95 eV, at the zone-boundary point k = (0.5, 0, 0). r²SCAN+U's own gap is 1.29 eV, and direct. Here k is in the reciprocal axes of the conventional cell.", "Moments in r²SCANh: Ce1 0.95 (0.95 before), Ce2 0.95 (0.95 before) μB, with a net moment of 1.00 μB per formula unit."]}, "run_times": {"this_calculation": ["r²SCANh single point with band energies (28 atoms, 18 k-points, bands at 6 k-points, spin-polarised): 45 min on 16 vCPUs (Intel Xeon)."]}}